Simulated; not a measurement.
{"formula": "Y5CN4", "space_group": "R-3m", "property": "electron–phonon coupling and superconductivity", "method": {"name": "An attempt at harmonic phonons and their coupling to the electrons by linear response in r²SCAN, without spin–orbit coupling, and then at the isotropic Eliashberg equations, with an assumed μ* of 0.13, the conventional value (arXiv:cond-mat/9604124), which we take at the phonons' root mean square energy", "program": "dft", "known_error": "In our tests on 39 superconductors it gave 0.3 to 5.5 times the measured transition temperature, and typically 1.3 times, on 20 its λ was typically 1.5 times the value inferred from experiment, and a few metals that hardly superconduct, or don't, got transitions of up to 12 K."}, "notes": ["The remaining notes are on the crystal's structure and ground state.", "r²SCAN can give a metal moments that are too large, or that the real one lacks, and can choose the wrong order."], "caution": "Some of these results are doubtful; see the notes after them.", "values": {"electron_phonon_coupling_lambda": null, "superconducting_temperature_K": null}, "structure": {"cell": {"a": 3.475, "c": 43.175}, "sites": [["Y", "3a", 0, 0, 0], ["Y", "6c", 0, 0, 0.2026], ["Y", "6c", 0, 0, 0.3987], ["C", "3b", 0, 0, 0.5], ["N", "6c", 0, 0, 0.0979], ["N", "6c", 0, 0, 0.3007]], "relaxed_in": "r²SCAN", "starting_structure": "a calculated one from the Alexandria database"}, "ground_state": {"method": "r²SCAN", "program": "dft", "energy_above_hull_meV_per_atom": 93, "magnetic_order": "antiferromagnetic", "kind_of_order_is_decided_in_this_method": false}, "notes_on_the_results": {"notes": ["No value is given. The ground state has moments, which a run in PBEsol didn't keep, and this calculation is of the crystal without them.", "The run's numbers follow all the same. They may be far off.", "The DFT code relaxed the crystal again in r²SCAN, where its volume is 0.1% smaller. Linear response gave its harmonic phonons and their coupling to the electrons, on a mesh that stands for a supercell 14 Å wide. The electrons' smearing of 0.4 eV, with which the phonons were calculated, can hide a weak charge-density wave. For the sums over the Fermi surface, the phonons and their coupling were interpolated onto a much denser mesh.", "Coupling: λ = 0.42, with 0.19 states per eV per atom at r²SCAN's Fermi level. The phonons that couple have a logarithmic mean of 30.5 meV and a root mean square of 35.4 meV, so λ⟨ω²⟩ = 523 meV². That product goes inversely as the mass of the atoms that move, so it weighs light atoms most, and compares the strength of scattering only between crystals of like masses. The highest phonon is 70.4 meV.", "Phonons under 34.0 meV give half of λ. By wavevector, the 33% of the zone that couples most strongly gives half. The three lowest of the 30 branches give 12%. By the atoms that move, Y gives 0.17, C gives 0.12 and N gives 0.12.", "Transition: the isotropic Eliashberg equations give 0.77 K with an assumed repulsion of μ* = 0.13 at the phonons' root mean square energy, 1.7 K with 0.10 and 0.27 K with 0.16. McMillan's formula gives 0.90 K, and Allen and Dynes's 0.91 K.", "The anisotropic equations, which let the gap vary over the Fermi surface as it can in a clean crystal, and follow the density of states away from the Fermi level, give 1.3 K. At a quarter of that temperature, the middle 90% of the states at the Fermi level have gaps of 0.07 to 0.24 meV, a spread of 95% of their mean.", "The coupling makes the electrons 1 + λ = 1.42 times as heavy, and with that their heat capacity over the temperature is γ = 6.34 mJ/(mol K²) per formula unit. The bands alone give a plasma energy of E = 2.5 eV and a Fermi speed of v = 0.43 × 10⁶ m/s, in the mean over directions. Without defects, the London penetration depth is then ħc√(1 + λ)/E = 95 nm. Mitrović's fit gives a superconducting gap of Δ = 0.117 meV for the isotropic transition, and so a coherence length of ħv/(πΔ(1 + λ)) = 540 nm.", "With an eighth of the points on the mesh for the Fermi surface, λ comes out 8% higher, and the transition 0.5 K higher. That is usually mostly the coarser mesh's own error, and no error bar. The full mesh's density of states is within 3% of the converged one. The phonons' own mesh wasn't refined. At q = (0, 0, 1.5) and q = (0.5, 0, 0.5) in the reciprocal axes of the cell that is given, where a distortion would double the primitive cell, the phonons are merely interpolated, so an instability there could be missed.", "The remaining notes are on the crystal's structure and ground state.", "The magnetic order is undecided, since the lowest states are too close to rank with confidence."]}, "run_times": {"this_property": ["r²SCAN single point, 2 runs (10 atoms): 5 s (100 k-points) and 8 s (675 k-points) on 4 vCPUs.", "r²SCAN relaxation (10 atoms, 242 k-points, 5 steps): 6 s on 16 vCPUs (Intel Xeon).", "r²SCAN DFPT electron–phonon coupling with its ground state, Boltzmann resistivity and Eliashberg equations (10 atoms, 128 k-points, 16-point q-mesh, 3,456-point fine k- and q-mesh): 26 min on 60 vCPUs (Intel Xeon).", "Together these used 26 vCPU-hours."]}}